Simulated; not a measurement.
{"formula": "Ca2AlMoO6", "space_group": "P2_1/c", "property": "surface energy and band edges", "of": {"face": "(1 0 -1)", "termination": "2 O, with O at 0.71 Å beneath it as cut"}, "method": {"name": "r²SCAN+U (U = 2.7 eV on Mo) on a slab, with HSE06 for the band edges that are marked so", "program": "dft", "known_error": "Magnets with a gap are untested, and on ten faces of other crystals ionisation energies were on average 0.8 eV too low in r²SCAN and 0.4 eV off in HSE06, and up to 1.7 and 1.1 too low. No slab in those tests had a U."}, "notes": ["The slab was started in the crystal's magnetic order, and no other was tried at the face.", "The moments are sizes, for each element's outermost atoms, however deep those lie. Each is within a sphere whose radius is about 0.4 of its atom's shortest bond, so a change in that bond at the face changes the value by that alone.", "The cut breaks 14.7 Ca–O (2.34 to 2.59 Å), 4.9 Al–O (1.95 Å) and 4.9 Mo–O (2.00 Å) bonds per nm², besides 4.9 Ca–O (3.03 Å) contacts, for the two new faces together.", "In the slab's middle, the orbitals that have a U started from the crystal's own filling. Near its faces they went on from a thinner slab's, which had started from that too. The free atoms were slightly shaken. The outer ions' other fillings weren't searched, and one may lie lower.", "The slab is bare and stoichiometric. A learned potential (PET-OMat) chose its cut and starting positions, from which r²SCAN+U relaxed it, with its middle held. A reconstruction may have been missed.", "The remaining notes are on the crystal's structure and ground state.", "The gap in r²SCAN+U may be too narrow, but a U on Mo or W can also open a gap in a crystal that is really a metal.", "r²SCAN+U can choose the wrong magnetic order, or give one to a crystal that really has none.", "A U can give moments to a compound with one d electron that really has none, as it does the metal SrVO₃, and VO₂, whose ions really pair."], "caution": "Some of these results are doubtful; see the notes after them.", "values": {"surface_energy_J_per_m2": 1.5, "ionisation_energy_eV": 4.96, "electron_affinity_eV": 3.87, "ionisation_energy_hse06_eV": 5.12, "electron_affinity_hse06_eV": 3.57, "gap_at_face_eV": 1.09, "tensile_surface_stress_averaged_over_directions_N_per_m": 1.4, "outer_atoms_move_out_from_slab_middle_A": {"O": {"least": -0.21, "greatest": -0.09}}, "moment_within_spheres_of_topmost_atoms_μB": {"Mo": 0.44}, "their_moment_within_spheres_in_the_crystal_μB": {"Mo": 0.53}}, "structure": {"cell": {"a": 5.328, "b": 5.372, "c": 9.264, "beta": 124.63}, "sites": [["Ca", "4e", 0.2402, 0.0378, 0.7467], ["Al", "2a", 0, 0, 0], ["Mo", "2d", 0.5, 0, 0.5], ["O", "4e", 0.1635, 0.2191, 0.4603], ["O", "4e", 0.2566, 0.7148, 0.4651], ["O", "4e", 0.3144, 0.0164, 0.2427]], "relaxed_in": "r²SCAN+U (U = 2.7 eV on Mo)", "starting_structure": "a calculated one from the Alexandria database", "slab": {"atoms": 60, "thickness_A": 16.0, "surface_cell": {"a": 5.37, "b": 7.62, "gamma": 90.0}}}, "ground_state": {"method": "r²SCAN+U", "program": "dft", "energy_above_hull_meV_per_atom": 8, "magnetic_order": "ferromagnetic"}, "notes_on_the_results": {"notes": ["In HSE06 the crystal and the slab may have their open shells in different states, so its band edges are less sure.", "The surface stress isn't converged with thickness: a thinner slab gives 0.9 N/m.", "Another cut of this face, which the learned potential puts about as low or lower, wasn't calculated to the end or failed a check."]}, "run_times": {"this_property": ["The learned potential PET-OMat, first guess at the structure, which DFT may not use (20 atoms): 9 s on 4 vCPUs (Intel Xeon).", "The learned potential PET-OMat, screening and relaxations of candidate slabs, 3 runs (at most 96 atoms): from 2.6 min (1 face) to 9.5 min (14 faces) on 16 vCPUs (AMD EPYC), summing to 15 min.", "r²SCAN+U relaxation in a fixed cell, 12 runs (spin-polarised): from 33 s (20 atoms, 60 k-points, 6 steps) to 4.5 min (60 atoms, 25 k-points, cell with vacuum, 8 steps) on 16 vCPUs, summing to 24 min.", "r²SCAN+U single point, 2 runs (20 atoms, 60 k-points, spin-polarised): 19 to 20 s each on 4 vCPUs (AMD EPYC).", "r²SCAN+U single point, 15 runs (spin-polarised): from 15 s (20 atoms, 4×4×4 k-mesh) to 2.1 min (60 atoms, 36 k-points, cell with vacuum) on 16 vCPUs (AMD EPYC), summing to 15 min.", "r²SCAN+U single point with band energies, 3 runs (60 atoms, spin-polarised, cell with vacuum): from 2.9 min (12 k-points, bands at 29 k-points) to 3.8 min (36 k-points, bands at 38 k-points) on 16 vCPUs (AMD EPYC), summing to 10 min.", "r²SCAN+U single point with band energies (20 atoms, 36 k-points, bands at 1 k-point, spin-polarised): 14 s on 4 vCPUs (AMD EPYC).", "HSE06 single point with band energies, 2 runs (20 atoms, 36 k-points, bands at 4 k-points, spin-polarised): 51 to 54 s each on 16 vCPUs (AMD EPYC).", "PBEsol+U single point, 2 runs (20 atoms, 12 k-points, spin-polarised): 9 to 10 s each on 4 vCPUs (AMD EPYC).", "PBEsol+U search for the lowest filling of the orbitals (20 atoms, 12 k-points, spin-polarised, light settings): 96 s on 4 vCPUs (AMD EPYC).", "HSE06 single point, 3 runs (40 atoms, spin-polarised, cell with vacuum): from 25 min (6 k-points) to 41 min (12 k-points) on 16 vCPUs, summing to 99 min.", "Together these used 44 vCPU-hours.", "These runs were for 5 cuts of its faces together."]}}